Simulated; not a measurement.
{"formula": "MgZn2Se3", "space_group": "Cc", "property": "large polarons", "method": {"name": "r²SCAN, by Fröhlich's model and Feynman's solution of it, from the band masses, the Born charges and the vibrations at Γ", "program": "dft", "known_error": "In our tests on six simple semiconductors and halides, the electrons' coupling lay within 20% of the value that follows from measurements in five (listed by Devreese, arXiv:cond-mat/0004497) and was half of it in CuCl (whose measured phonon we took from memory), and holes, edges of d or f bands and compounds of Pb, Bi or Po weren't tested."}, "notes": ["Spin–orbit coupling is left out. Where the edge is made of the p, d or f levels of Se, it can change a mass severalfold, and the other values change with the mass.", "Masses are in electron masses, at the polar phonons' energy from each band edge, and α is the Fröhlich coupling. The model leaves out short-range forces, which can trap a carrier whatever its α.", "The remaining notes are on the crystal's structure and ground state.", "The gap in r²SCAN is typically 20 to 30% too narrow, by our tests."], "structure": {"cell": {"a": 7.051, "b": 12.238, "c": 7.042, "beta": 109.34}, "sites": [["Mg", "4a", 0, 0.0856, 0], ["Zn", "4a", 0.0007, 0.2527, 0.5005], ["Zn", "4a", 0.0019, 0.4172, 0.0005], ["Se", "4a", 0.37, 0.411, 0.1162], ["Se", "4a", 0.3714, 0.2432, 0.629], ["Se", "4a", 0.3861, 0.0824, 0.1296]], "relaxed_in": "r²SCAN", "starting_structure": "a calculated one from the Alexandria database"}, "values": {"electron_frohlich_coupling": 0.502, "electron_polaron_binding_meV": 17, "electron_polaron_mass_m_e": 0.17, "hole_frohlich_coupling": 1.14, "hole_polaron_binding_meV": 39, "hole_polaron_mass_m_e": 0.99, "mean_longitudinal_polar_phonon_meV": 33}, "ground_state": {"method": "r²SCAN", "program": "dft", "energy_above_hull_meV_per_atom": 13, "magnetic_order": "none"}, "notes_on_the_results": {"notes": ["ε∞ is 5.56 and ε₀ is 8.48, and 1/ε∞ − 1/ε₀, as a mean over directions, is 0.0618. The longitudinal polar modes that screen most lie between 28 and 39 meV.", "Electrons, at Γ: the conductivity mass is 0.16, and α uses ⟨√m⟩² = 0.16. Summed over the polar modes, α is 0.50, and with a mean phonon of 33 meV the length √(ħ/2mω) is 26.7 Å. The polaron is bound by 16.9 meV, and its mass is 0.17.", "Holes, at Γ: the conductivity mass is 0.80, and α uses ⟨√m⟩² = 0.83, over 3 bands. Summed over the polar modes, α is 1.14, and with a mean phonon of 33 meV the length √(ħ/2mω) is 11.7 Å. The polaron is bound by 38.7 meV, and its mass is 0.99. By direction and band, the masses run from about 0.15 to 2.9 or more, so one mass stands for them only roughly."]}, "run_times": {"this_property": ["r²SCAN DFPT Γ-point phonons, permittivity and Born charges with their ground state (12 atoms, 60 k-points, 5×5×5 k-mesh for the density and further k-points of its own for the field's response): 1.8 min on 16 vCPUs (AMD EPYC).", "r²SCAN single point with band energies (12 atoms, 36 k-points, bands at 105 k-points): 16 s on 16 vCPUs (AMD EPYC).", "Together these used 33 vCPU-minutes."]}}